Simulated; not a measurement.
{"formula": "MgCN2", "space_group": "P6_3/mmc", "property": "band gap under pressure", "method": {"name": "r²SCAN, from cells of slightly less and more volume with the shape and atoms relaxed, at 0 K", "program": "dft", "known_error": "In our tests of r²SCAN on nine mostly stiff crystals without moments, the gap's dE/d ln V was on average 1.0 eV from the measured one and its dE/dP 7 meV per GPa, though a soft crystal's error per GPa can be many times that."}, "notes": ["The remaining notes are on the crystal's structure and ground state.", "The gap in r²SCAN is typically 20 to 30% too narrow, by our tests."], "caution": "Some of these results are doubtful; see the notes after them.", "values": {"gap_slope_with_pressure_meV_per_GPa": -16.1, "gap_slope_with_log_volume_eV": 1.56, "least_direct_gap_slope_with_log_volume_eV": 0.35, "hydrostatic_bulk_modulus_GPa": 96.7}, "structure": {"cell": {"a": 3.263, "c": 9.421}, "sites": [["Mg", "2a", 0, 0, 0], ["C", "2c", "1/3", "2/3", 0.25], ["N", "4f", "1/3", "2/3", 0.1202]], "relaxed_in": "r²SCAN", "starting_structure": "a calculated one from the Alexandria database"}, "ground_state": {"method": "r²SCAN", "program": "dft", "energy_above_hull_meV_per_atom": 0, "band_gap_eV": 4.18, "magnetic_order": "none"}, "notes_on_the_results": {"notes": ["With 2% less and more volume (steps of 0.02 in ln V), and the shape and atoms relaxed, the pressure changes by +2.02 and −1.85 GPa, which is a bulk modulus of 96.7 GPa. Each 1% of volume changes a by 0.44% and c by 0.11%.", "The r²SCAN gap changes by −33 meV when squeezed and by +29 meV when stretched, so dE/d ln V is 1.56 eV and dE/dP is −16.1 meV per GPa.", "The least direct gap changes by −8 meV when squeezed and by +6 meV when stretched, so its dE/d ln V is 0.35 eV and its dE/dP is −3.7 meV per GPa.", "A slope of under 1 eV in the volume is within the method's error, so even its sign is unsure."]}, "run_times": {"this_property": ["r²SCAN relaxation in a fixed cell, 5 runs (8 atoms, 576 k-points): from 9 s (1 step) to 16 s (4 steps) on 4 vCPUs, summing to 65 s.", "r²SCAN single point with band energies, 3 runs (8 atoms, 147 k-points, bands at 44 k-points): 7 to 11 s each on 4 vCPUs, summing to 26 s.", "Together these used 6.1 vCPU-minutes."]}}